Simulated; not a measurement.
{"formula": "C16H18Cs2N4O12V2", "space_group": "P-1", "property": "electric field gradients and quadrupole couplings", "method": {"name": "r²SCAN+rVV10", "program": "dft", "known_error": "In our tests on 74 crystals, 83 quadrupole couplings of various elements lay typically 10% from the measured ones, and within 25% four times in five, though small ones can be far off."}, "notes": ["The gradients are for atoms at rest. Vzz is the tensor's principal value of largest size. A coupling is the size of eQVzz/h, for the isotope's tabulated quadrupole moment Q (Stone, IAEA, INDC(NDS)-0833, 2021). A site's number counts its element's sites in the structure's order.", "Our tests had no ²H, and no ¹⁴N in a molecule. Where water or a CH₃, NH₃ or NH₄ group turns, a measured coupling is an average, and can be far smaller.", "The remaining notes are on the crystal's structure and ground state.", "The gap in r²SCAN+rVV10 is typically 20 to 30% too narrow, by our tests."], "caution": "Some of these results are doubtful; see the notes after them.", "values": {"sites": {"Cs": {"Vzz_1e21_V_per_m2": -9.69, "asymmetry": 0.54, "isotope": "133Cs", "quadrupole_coupling_size_MHz": 0.803, "highest_NQR_line_MHz": 0.167}, "V": {"Vzz_1e21_V_per_m2": -5.9, "asymmetry": 0.56, "Vzz_axis": "towards a neighbouring O", "isotope": "51V", "quadrupole_coupling_size_MHz": 7.42, "highest_NQR_line_MHz": 1.54}, "C1": {"Vzz_1e21_V_per_m2": -2.42, "asymmetry": 0.86}, "C2": {"Vzz_1e21_V_per_m2": 2.46, "asymmetry": 0.09}, "C3": {"Vzz_1e21_V_per_m2": 3.58, "asymmetry": 0.02}, "C4": {"Vzz_1e21_V_per_m2": 3.26, "asymmetry": 0.27}, "C5": {"Vzz_1e21_V_per_m2": 2.18, "asymmetry": 0.29}, "C6": {"Vzz_1e21_V_per_m2": 3.84, "asymmetry": 0.49}, "C7": {"Vzz_1e21_V_per_m2": 1.63, "asymmetry": 0.56}, "C8": {"Vzz_1e21_V_per_m2": -3.33, "asymmetry": 0.34}, "O1": {"Vzz_1e21_V_per_m2": -12.8, "asymmetry": 0.8, "isotope": "17O", "quadrupole_coupling_size_MHz": 7.93, "highest_NQR_line_MHz": 2.17}, "O2": {"Vzz_1e21_V_per_m2": 11.7, "asymmetry": 0.44, "isotope": "17O", "quadrupole_coupling_size_MHz": 7.21, "highest_NQR_line_MHz": 2.09}, "O3": {"Vzz_1e21_V_per_m2": 4.47, "asymmetry": 0.44, "isotope": "17O", "quadrupole_coupling_size_MHz": 2.77, "highest_NQR_line_MHz": 0.802}, "O4": {"Vzz_1e21_V_per_m2": -13.7, "asymmetry": 0.81, "isotope": "17O", "quadrupole_coupling_size_MHz": 8.46, "highest_NQR_line_MHz": 2.31}, "O5": {"Vzz_1e21_V_per_m2": 12.7, "asymmetry": 0.43, "isotope": "17O", "quadrupole_coupling_size_MHz": 7.85, "highest_NQR_line_MHz": 2.28}, "O6": {"Vzz_1e21_V_per_m2": -3.49, "asymmetry": 0.82, "isotope": "17O", "quadrupole_coupling_size_MHz": 2.16, "highest_NQR_line_MHz": 0.588}, "N1": {"Vzz_1e21_V_per_m2": 7.82, "asymmetry": 0.84, "isotope": "14N", "quadrupole_coupling_size_MHz": 3.87, "highest_NQR_line_MHz": 3.72}, "N2": {"Vzz_1e21_V_per_m2": -5.98, "asymmetry": 0.81, "isotope": "14N", "quadrupole_coupling_size_MHz": 2.95, "highest_NQR_line_MHz": 2.82}, "H1": {"Vzz_1e21_V_per_m2": 3.22, "asymmetry": 0.13, "isotope": "2H", "quadrupole_coupling_size_MHz": 0.222, "highest_NQR_line_MHz": 0.174}, "H2": {"Vzz_1e21_V_per_m2": 3.28, "asymmetry": 0.13, "isotope": "2H", "quadrupole_coupling_size_MHz": 0.226, "highest_NQR_line_MHz": 0.177}, "H3": {"Vzz_1e21_V_per_m2": 2.95, "asymmetry": 0.07, "isotope": "2H", "quadrupole_coupling_size_MHz": 0.204, "highest_NQR_line_MHz": 0.156}, "H4": {"Vzz_1e21_V_per_m2": 2.79, "asymmetry": 0.07, "isotope": "2H", "quadrupole_coupling_size_MHz": 0.193, "highest_NQR_line_MHz": 0.148}, "H5": {"Vzz_1e21_V_per_m2": 3.62, "asymmetry": 0.11, "isotope": "2H", "quadrupole_coupling_size_MHz": 0.25, "highest_NQR_line_MHz": 0.194}, "H6": {"Vzz_1e21_V_per_m2": 2.81, "asymmetry": 0.07, "isotope": "2H", "quadrupole_coupling_size_MHz": 0.194, "highest_NQR_line_MHz": 0.149}, "H7": {"Vzz_1e21_V_per_m2": 3.61, "asymmetry": 0.12, "isotope": "2H", "quadrupole_coupling_size_MHz": 0.249, "highest_NQR_line_MHz": 0.194}, "H8": {"Vzz_1e21_V_per_m2": 2.79, "asymmetry": 0.08, "isotope": "2H", "quadrupole_coupling_size_MHz": 0.193, "highest_NQR_line_MHz": 0.148}, "H9": {"Vzz_1e21_V_per_m2": 2.63, "asymmetry": 0.08, "isotope": "2H", "quadrupole_coupling_size_MHz": 0.182, "highest_NQR_line_MHz": 0.14}}}, "structure": {"cell": {"a": 7.274, "b": 9.135, "c": 10.019, "alpha": 65.08, "beta": 82.89, "gamma": 76.58}, "sites": [["Cs", "2i", 0.1939, 0.2226, 0.4532], ["V", "2i", 0.2865, 0.7496, 0.7323], ["C", "2i", 0.071, 0.5525, 0.965], ["C", "2i", 0.1818, 0.098, 0.0117], ["C", "2i", 0.1894, 0.9941, 0.1616], ["C", "2i", 0.3146, 0.1957, 0.9489], ["C", "2i", 0.3272, 0.9892, 0.2481], ["C", "2i", 0.4125, 0.7016, 0.0353], ["C", "2i", 0.4529, 0.1964, 0.0348], ["C", "2i", 0.4582, 0.0926, 0.1874], ["O", "2i", 0.0455, 0.6284, 0.3076], ["O", "2i", 0.089, 0.6164, 0.8233], ["O", "2i", 0.155, 0.8706, 0.5922], ["O", "2i", 0.2661, 0.4882, 0.5531], ["O", "2i", 0.4148, 0.9112, 0.7267], ["O", "2i", 0.451, 0.6219, 0.6867], ["N", "2i", 0.1708, 0.5768, 0.0509], ["N", "2i", 0.2922, 0.6777, 0.9643], ["H", "2i", 0.0698, 0.4171, 0.6552], ["H", "2i", 0.0866, 0.6047, 0.2201], ["H", "2i", 0.0736, 0.1029, 0.9442], ["H", "2i", 0.0888, 0.9136, 0.2121], ["H", "2i", 0.2189, 0.5588, 0.4545], ["H", "2i", 0.313, 0.2755, 0.8323], ["H", "2i", 0.3425, 0.5452, 0.581], ["H", "2i", 0.3322, 0.9082, 0.3645], ["H", "2i", 0.4128, 0.6362, 0.1548]], "relaxed_in": "r²SCAN+rVV10", "starting_structure": "a measured one from the Crystallography Open Database"}, "ground_state": {"method": "r²SCAN+rVV10", "program": "dft", "energy_above_hull_meV_per_atom": 184, "magnetic_order": "none"}, "notes_on_the_results": {"notes": ["By Löwdin's projections, V's d orbitals hold 3.30 electrons, and dxy + dx²−y² − (dxz + dyz)/2 − dz² is −0.18, with z along the axis of Vzz. These counts move charge from anions to cations, so they compare only between sites with like neighbours, and to about 0.03 electron. A positive imbalance makes Vzz more positive, but uneven p orbitals, which aren't counted, often outweigh it.", "Where the asymmetry is near 1, Vzz's sign and axis say little."]}, "run_times": {"this_property": ["r²SCAN+rVV10 single point with electric field gradients (54 atoms, 72 k-points): 33 s on 16 vCPUs (AMD EPYC).", "r²SCAN+rVV10 single point (54 atoms, 72 k-points): 54 s on 16 vCPUs (AMD EPYC).", "Together these used 23 vCPU-minutes."]}}